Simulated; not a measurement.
{"formula": "LaAcNi2Sb2", "space_group": "P-3m1", "property": "electric field gradients and quadrupole couplings", "method": {"name": "r²SCAN", "program": "our DFT code", "known_error": "In our tests on 74 crystals, 83 quadrupole couplings of various elements lay typically 10% from the measured ones, and within 25% four times in five, though small ones can be far off."}, "notes": ["The gradients are for atoms at rest. Vzz is the tensor's principal value of largest size. A coupling is the size of eQVzz/h, for the isotope's tabulated quadrupole moment Q (Stone, IAEA, INDC(NDS)-0833, 2021).", "Spin–orbit coupling is left out, which can move the gradients at and beside Sb. In our tests it moved some heavy elements' by next to nothing, and Bi's in Bi₂Se₃ by over half.", "The gradient at Ni is less sure than the known error says. In our repeats of gradients over 0.3 × 10²¹ V/m² that passed our other checks, our DFT code's and VASP's sizes differed by over a quarter at 17 of 48 sites of Ni and 12 of 44 of Ir, against 4% of all others.", "We haven't compared a gradient at Ac with measurement, so the known error doesn't cover it."], "caution": "Some of these results are doubtful; see the notes after them.", "structure": {"cell": {"a": 4.431, "c": 8.731}, "sites": [["La", "1a", 0, 0, 0], ["Ac", "1b", 0, 0, 0.5], ["Ni", "2d", "1/3", "2/3", 0.2439], ["Sb", "2d", "1/3", "2/3", 0.7599]], "relaxed_in": "r²SCAN", "starting_structure": "a calculated one from the Alexandria database"}, "values": {"sites": {"La": {"Vzz_1e21_V_per_m2": -2.09, "asymmetry": 0.0, "isotope": "139La", "quadrupole_coupling_size_MHz": 10.4, "highest_NQR_line_MHz": 2.23}, "Ac": {"Vzz_1e21_V_per_m2": -10.7, "asymmetry": 0.0}, "Ni": {"Vzz_1e21_V_per_m2": 5.42, "asymmetry": 0.0, "isotope": "61Ni", "quadrupole_coupling_size_MHz": 21.2, "highest_NQR_line_MHz": 10.6}, "Sb": {"Vzz_1e21_V_per_m2": -4.64, "asymmetry": 0.0, "Vzz_axis": "along c", "isotope": "121Sb", "quadrupole_coupling_size_MHz": 61.0, "highest_NQR_line_MHz": 18.3}}}, "ground_state": {"method": "r²SCAN", "program": "our DFT code", "energy_above_hull_meV_per_atom": 78, "magnetic_order": "none"}, "notes_on_the_results": {"notes": ["By Löwdin's projections, Sb's p orbital along the axis of Vzz holds 1.32 electrons, and the two across it 1.25 each on average. These counts move charge from anions to cations, so they compare only between sites with like neighbours, and to about 0.03 electron. In our tests an imbalance of under 0.2 electron followed the gradient poorly.", "At La, Ac and Ni, a coarser mesh of k-points may change the gradient by up to a quarter, or by 0.04 × 10²¹ V/m² where it is small."]}, "run_times": {"this_property": ["Our DFT code, r²SCAN single point with electric field gradients (6 atoms, 3,087 k-points): 45 s on 16 vCPUs (Intel Xeon).", "Our DFT code, r²SCAN single point with electric field gradients (6 atoms, 1,568 k-points): 55 s on 4 vCPUs (Intel Xeon).", "Our DFT code, r²SCAN single point (6 atoms, 726 k-points): 44 s on 4 vCPUs (Intel Xeon).", "Together these used 19 vCPU-minutes."]}}